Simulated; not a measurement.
{"formula": "Ca5FeSi6O18", "space_group": "P-1", "property": "surface energy and band edges", "of": {"face": "(0 0 1)", "termination": "Si, with 2 O at 0.26 Å beneath it as cut"}, "method": {"name": "r²SCAN+U (U = 2.5 eV on Fe) on a slab, with HSE06 for the band edges that are marked so", "program": "dft", "known_error": "Magnets with a gap are untested, and on ten faces of other crystals ionisation energies were on average 0.8 eV too low in r²SCAN and 0.4 eV off in HSE06, and up to 1.7 and 1.1 too low. No slab in those tests had a U."}, "notes": ["The slab was started in the crystal's magnetic order, and no other was tried at the face.", "The band edges are the crystal's own, and leave out the face's states in the gap.", "The moments are sizes, for each element's outermost atoms, however deep those lie. Each is within a sphere whose radius is about 0.4 of its atom's shortest bond, so a change in that bond at the face changes the value by that alone.", "The cut breaks 7.2 Ca–O (2.37 to 2.41 Å) and 3.6 Si–O (1.61 Å) bonds per nm², for the two new faces together.", "In the slab's middle, the orbitals that have a U started from the crystal's own filling. Near its faces they went on from a thinner slab's, which had started from that too. The free atoms were slightly shaken. The outer ions' other fillings weren't searched, and one may lie lower.", "The slab is bare and stoichiometric. A learned potential (PET-OMat) chose its cut and starting positions, from which r²SCAN+U relaxed it, with its middle held. A reconstruction may have been missed.", "The remaining notes are on the crystal's structure and ground state.", "In our tests on oxides, the gap in r²SCAN with a U missed measured ones by 0.5 eV on average, and was about as often too wide as too narrow.", "r²SCAN+U can choose the wrong magnetic order, or give one to a crystal that really has none."], "caution": "Some of these results are doubtful; see the notes after them.", "values": {"surface_energy_J_per_m2": 1.4, "ionisation_energy_eV": 5.63, "electron_affinity_eV": 2.14, "ionisation_energy_hse06_eV": 5.87, "electron_affinity_hse06_eV": 1.84, "gap_at_face_eV": 3.38, "empty_surface_states_below_conduction_bottom_eV": 0.11, "tensile_surface_stress_averaged_over_directions_N_per_m": 0.1, "outer_atoms_move_out_from_slab_middle_A": {"Si": -0.78}, "moment_within_spheres_of_topmost_atoms_μB": {"Fe": 3.44}, "their_moment_within_spheres_in_the_crystal_μB": {"Fe": 3.51}}, "structure": {"cell": {"a": 7.253, "b": 7.854, "c": 7.865, "alpha": 88.86, "beta": 62.75, "gamma": 76.49}, "sites": [["Ca", "1a", 0, 0, 0], ["Ca", "2i", 0.2051, 0.7012, 0.2544], ["Ca", "2i", 0.3087, 0.3003, 0.7491], ["Fe", "1d", 0.5, 0, 0], ["Si", "2i", 0.0335, 0.3104, 0.2268], ["Si", "2i", 0.2494, 0.1026, 0.4546], ["Si", "2i", 0.4109, 0.6936, 0.7633], ["O", "2i", 0.0221, 0.5146, 0.2114], ["O", "2i", 0.0619, 0.2365, 0.4134], ["O", "2i", 0.1319, 0.0997, 0.6846], ["O", "2i", 0.1934, 0.7268, 0.7391], ["O", "2i", 0.2143, 0.1808, 0.0368], ["O", "2i", 0.3423, 0.8112, 0.9589], ["O", "2i", 0.3622, 0.9275, 0.307], ["O", "2i", 0.4245, 0.2207, 0.4201], ["O", "2i", 0.4938, 0.5126, 0.2473]], "relaxed_in": "r²SCAN+U (U = 2.5 eV on Fe)", "starting_structure": "a calculated one from the Open Quantum Materials Database", "slab": {"atoms": 90, "thickness_A": 20.9, "surface_cell": {"a": 7.25, "b": 7.85, "gamma": 76.5}}}, "ground_state": {"method": "r²SCAN+U", "program": "dft", "energy_above_hull_meV_per_atom": 1, "magnetic_order": "ferromagnetic", "kind_of_order_is_decided_in_this_method": false}, "notes_on_the_results": {"notes": ["Those differ slightly, which adds to the error of any difference between the runs, and can by itself fail a check.", "Relaxing forms new Si–O bonds of 1.76 Å in place of severed ones.", "In HSE06 the crystal and the slab may have their open shells in different states, so its band edges are less sure.", "Another cut of this face, which the learned potential puts about as low or lower, wasn't calculated to the end or failed a check.", "The remaining notes are on the crystal's structure and ground state.", "The magnetic order is undecided, since the lowest states are too close to rank with confidence. The spins lie 7.3 Å or more apart and hardly couple, so they would be paramagnetic at all but the lowest temperatures."]}, "run_times": {"this_property": ["The learned potential PET-OMat, first guess at the structure, which DFT may not use (30 atoms): 14 s on 4 vCPUs (AMD EPYC).", "The learned potential PET-OMat, screening and relaxations of candidate slabs, 4 runs: from 2.8 min (at most 96 atoms, 1 face) to 11 min (at most 200 atoms, 5 faces) on 16 vCPUs (AMD EPYC), summing to 28 min.", "r²SCAN+U relaxation in a fixed cell, 7 runs (spin-polarised): from 53 s (30 atoms, 36 k-points, 6 steps) to 6.0 min (60 atoms, 6 k-points, cell with vacuum, 11 steps) on 16 vCPUs (AMD EPYC), summing to 22 min.", "r²SCAN+U single point, 9 runs (spin-polarised): from 16 s (60 atoms, 4 k-points, cell with vacuum) to 1.7 min (90 atoms, 9 k-points, cell with vacuum) on 16 vCPUs (AMD EPYC), summing to 7.4 min.", "r²SCAN+U single point, with its SCF unconverged (90 atoms, 9 k-points, spin-polarised, cell with vacuum): 26 min on 16 vCPUs (AMD EPYC).", "r²SCAN+U single point, with its SCF unconverged, 2 runs (90 atoms, 56 k-points, spin-polarised, cell with vacuum): 96 min to 2.8 h each on 32 vCPUs (AMD EPYC).", "r²SCAN+U single point (90 atoms, 9 k-points, spin-polarised, cell with vacuum): 22 min on 32 vCPUs (AMD EPYC).", "r²SCAN+U single point, out of memory (90 atoms, 56 k-points, spin-polarised, cell with vacuum): 9 s on 32 vCPUs (AMD EPYC).", "r²SCAN+U single point with band energies, 4 runs (spin-polarised): from 15 s (30 atoms, 18 k-points, bands at 1 k-point) to 4.2 min (90 atoms, 9 k-points, bands at 20 k-points, cell with vacuum) on 16 vCPUs (AMD EPYC), summing to 8.6 min.", "HSE06 single point with band energies (30 atoms, 18 k-points, bands at 1 k-point, spin-polarised): 84 s on 16 vCPUs (AMD EPYC).", "HSE06 single point (60 atoms, 4 k-points, spin-polarised, cell with vacuum): 50 min on 16 vCPUs (AMD EPYC).", "Together these used 190 vCPU-hours.", "These runs were for 4 cuts of its faces together."]}}